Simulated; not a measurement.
{"formula": "ScAu2Si", "space_group": "Cmcm", "property": "Mössbauer parameters", "of": {"nucleus": "197Au"}, "method": {"name": "r²SCAN", "program": "dft", "known_error": "Those of linear gold(I) were 11 to 38% too small, and those of square-planar gold(III) up to 1.9 mm/s off, most of all where the measured one is near zero."}, "notes": ["Spin–orbit coupling is left out, which can move the gradients at and beside Au. In our tests it moved some heavy elements' by next to nothing, and Bi's in Bi₂Se₃ by over half.", "Where the asymmetry is near 1, the signs and Vzz's axis say little.", "The line was fitted to shifts from −1.47 to +2.45 mm/s, so one outside that range may be further off."], "values": {"sites": {"Au": {"isomer_shift_mm_per_s": null, "quadrupole_splitting_mm_per_s": 0.99, "Vzz_1e21_V_per_m2": 8.43, "asymmetry": 0.81, "Vzz_axis": "along a"}}}, "structure": {"cell": {"a": 4.01, "b": 10.02, "c": 6.975}, "sites": [["Sc", "4c", 0, 0.0644, 0.25], ["Au", "8f", 0, 0.3654, 0.047], ["Si", "4c", 0, 0.7798, 0.25]], "relaxed_in": "r²SCAN", "starting_structure": "a calculated one from the Alexandria database"}, "ground_state": {"method": "r²SCAN", "program": "dft", "energy_above_hull_meV_per_atom": 56, "magnetic_order": "none"}, "notes_on_the_results": {"notes": ["The parameters are for atoms at rest. Velocities are for the γ ray of 77.3 keV. The splitting has the sign of eQVzz, for the ground level's tabulated quadrupole moment Q of +547 mb (Stone, IAEA, INDC(NDS)-0833, 2021).", "At Au the isomer shift comes out as +2.81 mm/s.", "By Löwdin's projections in the DFT code, Au's d orbitals hold 9.59 electrons, and dxy + dx²−y² − (dxz + dyz)/2 − dz² is +0.01, with z along the axis of Vzz. These counts move charge from anions to cations, so they compare only between sites with like neighbours, and to about 0.03 electron. A positive imbalance makes Vzz more positive, but uneven p orbitals, which aren't counted, often outweigh it.", "The isomer shift is against a source in Pt, from the density at the nucleus by a straight line that is fitted to the measured shifts of 12 sites. It misses those by nearly a fifth of their range, so the shift isn't given as a value."]}, "run_times": {"this_property": ["r²SCAN single point with electric field gradients (8 atoms, 2,880 k-points): 1.8 min on 4 vCPUs (Intel Xeon).", "r²SCAN single point with electric field gradients on a coarser k-mesh as a check (8 atoms, 1,344 k-points): 85 s on 4 vCPUs (Intel Xeon).", "r²SCAN single point (8 atoms, 600 k-points): 29 s on 4 vCPUs (AMD EPYC).", "Together these used 15 vCPU-minutes."]}}